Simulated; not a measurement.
{"formula": "Mg6Pd2Bi", "space_group": "Immm", "property": "relaxed structure and formation energy", "method": {"name": "r²SCAN", "program": "our DFT code", "known_error": "On alloys and other crystals with few anions or none in our tests, it missed measured formation enthalpies by 0.05 eV per atom and volumes by 1.5% on average. Its competing phases and elements may have used any of our builds. Put on one zero, their energies agreed within 0.13 meV per atom in nine of ten, but about one magnetic run in fifty ended in another state."}, "notes": ["A learned potential took the relaxation's first steps, and DFT finished it. No distortion of lower symmetry was looked for, except any that an order of spins or orbitals brings, so the crystal may be unstable against one.", "The values with spin–orbit coupling rest on a further run, with no atom moved. All the others leave it out. In our tests on six compounds, our DFT code and VASP differed by 0.01 eV per atom on average in the coupling's effect on the formation energy.", "The hull is built from a list of measured and predicted phases of these elements, in the same method. Most of those were relaxed by a learned potential and then loosely by DFT, which in a few left the potential's cell as it was.", "In our tests the cohesive energies of 22 transition metals missed by 0.4 eV per atom on average, and a compound carries its elements' errors in proportion.", "Without spin–orbit coupling, which lowers free atoms of Tl, Pb, Bi and Po, the cohesive energy is too high.", "A label such as Mg1 counts that element's sites, in the structure's order.", "The formation energy is relative to hcp Mg, fcc Pd (ferromagnetic in r²SCAN, unlike the real metal; the moments lower that metal by about 10 meV per Pd atom) and rhombohedral Bi.", "Our list of phases has no other structure of this formula, so none was compared."], "structure": {"cell": {"a": 8.879, "b": 8.898, "c": 9.694}, "sites": [["Mg", "8l", 0, 0.1926, 0.1611], ["Mg", "8m", 0.2768, 0, 0.2491], ["Mg", "8n", 0.3196, 0.2926, 0], ["Pd", "4e", 0.1648, 0, 0], ["Pd", "4i", 0, 0, 0.3614], ["Bi", "2b", 0, 0.5, 0.5], ["Bi", "2d", 0.5, 0, 0.5]], "relaxed_in": "r²SCAN", "before_relaxation": {"source": "a calculated one from the Alexandria database", "space_group": "Immm", "cell": {"a": 8.746, "b": 8.945, "c": 10.03}, "sites": [["Mg", "8l", 0, 0.1918, 0.1617], ["Mg", "8m", 0.2816, 0, 0.2484], ["Mg", "8n", 0.3181, 0.2959, 0], ["Pd", "4e", 0.1665, 0, 0], ["Pd", "4i", 0, 0, 0.3623], ["Bi", "2b", 0, 0.5, 0.5], ["Bi", "2d", 0.5, 0, 0.5]]}}, "values": {"formation_energy_eV_per_atom": -0.358, "energy_above_hull_meV_per_atom": 90, "cohesive_energy_eV_per_atom": 2.66, "band_gap_eV": 0.0, "states_at_fermi_level_per_eV_per_atom": null, "unenhanced_sommerfeld_coefficient_mJ_per_K2_per_mol_of_atoms": null, "density_g_per_cm3": 4.92, "volume_Å3_per_atom": 21.27, "magnetic_order": "none", "formation_energy_with_spin_orbit_eV_per_atom": -0.346, "band_gap_with_spin_orbit_eV": 0.0, "states_at_fermi_level_with_spin_orbit_per_eV_per_atom": null, "dimensions_of_bonding": 3, "is_polar": false, "nearest_neighbours_Å": {"Mg–Pd": 2.59, "Pd–Bi": 2.98, "Mg–Bi": 3.06}, "neighbours": {"Mg1": "3 Pd (1 at 2.59 and 2 at 2.74 Å), 8 Mg at 3.12 to 3.49 Å and 1 Bi at 3.15 Å", "Mg2": "2 Pd at 2.61 and 2.69 Å (91° apart), 8 Mg at 3.12 to 3.57 Å and 2 Bi at 3.12 and 3.14 Å", "Mg3": "3 Pd (2 at 2.79 and 1 at 2.94 Å), 2 Bi at 3.06 and 3.38 Å and 10 Mg at 3.17 to 3.69 Å", "Pd1": "8 Mg (2 at 2.61, 4 at 2.74 and 2 at 2.94 Å), 1 Pd at 2.93 Å and 1 Bi at 2.98 Å", "Pd2": "8 Mg (2 at 2.59, 2 at 2.69 and 4 at 2.79 Å) and 1 Pd at 2.69 Å", "Bi1": "2 Pd at 2.98 Å and 8 Mg (4 at 3.06 and 4 at 3.12 Å)", "Bi2": "12 Mg (4 at 3.14, 4 at 3.15 and 4 at 3.38 Å) [icosahedron]"}, "lowest_mixture_of_other_formulas": [{"formula": "Mg5Pd2", "space_group": "P6_3/mmc", "share_of_atoms": 0.389, "formation_energy_eV_per_atom": -0.468, "structure_is_from": "the Materials Project"}, {"formula": "Mg2Pd", "space_group": "Fd-3m", "share_of_atoms": 0.333, "formation_energy_eV_per_atom": -0.528, "structure_is_from": "the Materials Project"}, {"formula": "Mg3Bi2", "space_group": "Ia-3", "share_of_atoms": 0.278, "formation_energy_eV_per_atom": -0.324, "structure_is_from": "the Materials Project"}], "energy_above_that_mixture_meV_per_atom": 90}, "notes_on_the_results": {"notes": ["No moments survive from a start with parallel spins.", "No value is given for the states at the Fermi level or the Sommerfeld coefficient, since the k-mesh may be too coarse for them."]}, "run_times": {"relaxation_and_ground_state": ["The learned potential PET-MAD, first guess at the structure, which DFT may not use (18 atoms): 14 s on 4 vCPUs (AMD EPYC).", "Our DFT code, r²SCAN single point, 2 runs (18 atoms): 25 s (96 k-points, light settings) and 31 s (3×3×3 k-mesh, spin-polarised) on 4 vCPUs (Intel Xeon).", "Our DFT code, r²SCAN single point, 2 runs (18 atoms): 14 s (96 k-points, spin-polarised, light settings) and 20 s (256 k-points) on 16 vCPUs (Intel Xeon).", "Our DFT code, r²SCAN relaxation (18 atoms, 108 k-points, 4 steps): 15 s on 16 vCPUs (Intel Xeon).", "Our DFT code, r²SCAN single point with band energies (18 atoms, 5×5×5 k-mesh, bands at 102 k-points): 9 s on 16 vCPUs (AMD EPYC).", "Our DFT code, r²SCAN single point with density of states (18 atoms, 4×4×4 k-mesh, 8×8×8 k-mesh for the density of states): 14 s on 16 vCPUs (Intel Xeon).", "Our DFT code, r²SCAN+SOC single point with density of states (18 atoms, 4×4×4 k-mesh, 8×8×8 k-mesh for the density of states): 51 s on 16 vCPUs (Intel Xeon).", "Together these used 37 vCPU-minutes."]}}